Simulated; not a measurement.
{"formula": "Hf4PdAg", "space_group": "P4/mmm", "property": "relaxed structure and formation energy", "method": {"name": "r²SCAN", "program": "dft", "known_error": "On alloys and other crystals with few anions or none in our tests, it missed measured formation enthalpies by 0.05 eV per atom and volumes by 1.5% on average. Its competing phases and elements may have used any of our builds. Put on one zero, their energies agreed within 0.13 meV per atom in nine of ten, but about one magnetic run in fifty ended in another state."}, "notes": ["A learned potential took the relaxation's first steps, and DFT finished it. No distortion of lower symmetry was looked for, except any that an order of spins or orbitals brings, so the crystal may be unstable against one.", "The values with spin–orbit coupling rest on a further run, with no atom moved. All the others leave it out.", "The hull is built from a list of measured and predicted phases of these elements, in the same method. Most of those were relaxed by a learned potential and then loosely by DFT, which in a few left the potential's cell as it was.", "In our tests the cohesive energies of 22 transition metals missed by 0.4 eV per atom on average, and a compound carries its elements' errors in proportion.", "The states at the Fermi level are averaged over about 0.1 eV.", "A label such as Hf1 counts that element's sites, in the structure's order.", "The formation energy is relative to hcp Hf, fcc Pd (ferromagnetic in r²SCAN, unlike the real metal; the moments lower that metal by about 10 meV per Pd atom) and fcc Ag.", "Our list of phases has no other structure of this formula, so none was compared.", "The relaxed crystal is itself among the listed phases, one from the Materials Project."], "values": {"formation_energy_eV_per_atom": -0.308, "energy_above_hull_meV_per_atom": 2, "cohesive_energy_eV_per_atom": 5.71, "band_gap_eV": 0.0, "states_at_fermi_level_per_eV_per_atom": 0.6, "unenhanced_sommerfeld_coefficient_mJ_per_K2_per_mol_of_atoms": 1.41, "density_g_per_cm3": 12.93, "volume_Å3_per_atom": 19.86, "magnetic_order": "none", "formation_energy_with_spin_orbit_eV_per_atom": -0.308, "band_gap_with_spin_orbit_eV": 0.0, "states_at_fermi_level_with_spin_orbit_per_eV_per_atom": 0.62, "dimensions_of_bonding": 3, "is_polar": false, "nearest_neighbours_Å": {"Hf–Pd": 2.88, "Hf–Ag": 3.0}, "neighbours": {"Hf1": "4 Ag at 3.00 Å and 8 Hf (4 at 3.05 and 4 at 3.23 Å) [cuboctahedron]", "Hf2": "4 Pd at 2.88 Å and 9 Hf (4 at 3.05, 4 at 3.23 and 1 at 3.50 Å)", "Pd": "8 Hf at 2.88 Å and 4 Pd at 3.23 Å [distorted cuboctahedron]", "Ag": "8 Hf at 3.00 Å and 4 Ag at 3.23 Å [cuboctahedron]"}, "lowest_mixture_of_other_formulas": [{"formula": "Hf2Ag", "space_group": "I4/mmm", "share_of_atoms": 0.5, "formation_energy_eV_per_atom": -0.105, "structure_is_from": "the Materials Project"}, {"formula": "Hf2Pd", "space_group": "I4/mmm", "share_of_atoms": 0.5, "formation_energy_eV_per_atom": -0.514, "structure_is_from": "the Materials Project"}], "energy_above_that_mixture_meV_per_atom": 2}, "structure": {"cell": {"a": 3.228, "c": 11.436}, "sites": [["Hf", "2g", 0, 0, 0.3299], ["Hf", "2h", 0.5, 0.5, 0.1531], ["Pd", "1a", 0, 0, 0], ["Ag", "1d", 0.5, 0.5, 0.5]], "relaxed_in": "r²SCAN", "before_relaxation": {"source": "a calculated one from the Materials Project", "space_group": "P4/mmm", "cell": {"a": 3.235, "c": 11.314}, "sites": [["Hf", "2g", 0, 0, 0.3297], ["Hf", "2h", 0.5, 0.5, 0.1526], ["Pd", "1a", 0, 0, 0], ["Ag", "1d", 0.5, 0.5, 0.5]]}}, "notes_on_the_results": {"notes": ["No lower state came from starting with parallel spins."]}, "run_times": {"relaxation_and_ground_state": ["r²SCAN single point, 5 runs (6 atoms): from 7 s (72 k-points, spin-polarised) to 31 s (726 k-points) on 4 vCPUs, summing to 67 s.", "r²SCAN relaxation (6 atoms, 324 k-points, 6 steps): 25 s on 4 vCPUs (Intel Xeon Platinum 8375C).", "r²SCAN single point with band energies (6 atoms, 392 k-points, bands at 168 k-points): 23 s on 4 vCPUs (Intel Xeon 6975P-C).", "r²SCAN single point with density of states (6 atoms, 243 k-points, 1,944-point k-mesh for the density of states): 23 s on 4 vCPUs (Intel Xeon Platinum 8259CL).", "r²SCAN+SOC single point with density of states (6 atoms, 243 k-points, 1,944-point k-mesh for the density of states): 17 s on 16 vCPUs (AMD EPYC).", "Together these used 14 vCPU-minutes."]}}